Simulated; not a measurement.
{"formula": "Ag6ZnGa8", "space_group": "R-3", "property": "relaxed structure and formation energy", "method": {"name": "r²SCAN", "program": "dft", "known_error": "On alloys and other crystals with few anions or none in our tests, it missed measured formation enthalpies by 0.05 eV per atom and volumes by 1.5% on average. Its competing phases and elements may have used any of our builds. Put on one zero, their energies agreed within 0.13 meV per atom in nine of ten, but about one magnetic run in fifty ended in another state."}, "notes": ["The hull is built from a list of measured and predicted phases of these elements, in the same method. Most of those were relaxed by a learned potential and then loosely by DFT, which in a few left the potential's cell as it was.", "In our tests the cohesive energies of 22 transition metals missed by 0.4 eV per atom on average, and a compound carries its elements' errors in proportion.", "The states at the Fermi level are averaged over about 0.1 eV.", "A label such as Ga1 counts that element's sites, in the structure's order.", "The formation energy is relative to fcc Ag, hcp Zn and α-Ga.", "Our list of phases has no other structure of this formula, so none was compared."], "structure": {"cell": {"a": 7.757, "c": 15.738}, "sites": [["Ag", "18f", 0.0165, 0.3055, 0.7049], ["Zn", "3a", 0, 0, 0], ["Ga", "6c", 0, 0, 0.4097], ["Ga", "18f", 0.0015, 0.3193, 0.2034]], "relaxed_in": "r²SCAN", "before_relaxation": {"source": "a calculated one from the Alexandria database", "space_group": "R-3", "cell": {"a": 7.882, "c": 15.919}, "sites": [["Ag", "18f", 0.0123, 0.3119, 0.707], ["Zn", "3a", 0, 0, 0], ["Ga", "6c", 0, 0, 0.4084], ["Ga", "18f", 0.0005, 0.3174, 0.2058]]}}, "values": {"formation_energy_eV_per_atom": 0.088, "energy_above_hull_meV_per_atom": 104, "cohesive_energy_eV_per_atom": 2.67, "band_gap_eV": 0.0, "states_at_fermi_level_per_eV_per_atom": 0.26, "unenhanced_sommerfeld_coefficient_mJ_per_K2_per_mol_of_atoms": 0.62, "density_g_per_cm3": 7.72, "volume_Å3_per_atom": 18.22, "magnetic_order": "none", "dimensions_of_bonding": 3, "is_polar": false, "nearest_neighbours_Å": {"Ag–Ga": 2.62, "Ag–Zn": 2.71, "Ga–Ga": 2.75}, "neighbours": {"Ag": "6 Ga at 2.62 to 2.93 Å, 1 Zn at 2.71 Å and 3 Ag (1 at 2.84 and 2 at 2.91 Å)", "Zn": "6 Ag at 2.71 Å", "Ga1": "4 Ga (3 at 2.77 and 1 at 2.84 Å) and 6 Ag (3 at 2.89 and 3 at 2.93 Å)", "Ga2": "4 Ag at 2.62 to 2.87 Å and 4 Ga (1 at 2.75, 1 at 2.77 and 2 at 2.88 Å)"}, "shortest_distances_of_other_pairs_Å": {"Zn–Ga": 3.35}, "lowest_mixture_of_other_formulas": [{"formula": "Ga", "share_of_atoms": 0.422}, {"formula": "Ag4ZnGa", "space_group": "Pnma", "share_of_atoms": 0.4, "formation_energy_eV_per_atom": -0.036, "structure_is_from": "Alexandria"}, {"formula": "Ag3Ga", "space_group": "R3", "share_of_atoms": 0.178, "formation_energy_eV_per_atom": -0.014, "structure_is_by_analogy": true}], "energy_above_that_mixture_meV_per_atom": 104}, "notes_on_the_results": {"notes": ["DFT reaches this structure both by itself and after a learned potential has taken the relaxation's first steps. No distortion of lower symmetry was looked for, except any that an order of spins or orbitals brings, so the crystal may be unstable against one.", "No lower state came from starting with parallel spins."]}, "run_times": {"relaxation_and_ground_state": ["The learned potential PET-MAD, first guess at the structure, which DFT may not use (15 atoms): 15 s on 4 vCPUs (AMD EPYC).", "r²SCAN single point, 3 runs (15 atoms): from 7 s (5×5×5 k-mesh, light settings) to 9 s (50 k-points, spin-polarised) on 4 vCPUs (AMD EPYC), summing to 25 s.", "r²SCAN single point, 3 runs (15 atoms): from 6 s (5×5×5 k-mesh, spin-polarised, light settings) to 14 s (7×7×7 k-mesh) on 16 vCPUs, summing to 30 s.", "r²SCAN relaxation, 3 runs (15 atoms): from 6 s (4×4×4 k-mesh, 4 steps) to 41 s (7×7×7 k-mesh, 7 steps) on 16 vCPUs (Intel Xeon), summing to 67 s.", "r²SCAN single point with band energies (15 atoms, 162 k-points, bands at 172 k-points): 28 s on 16 vCPUs (Intel Xeon).", "Together these used 36 vCPU-minutes."]}}